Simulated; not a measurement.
{"defect": "a vacancy of O", "passivant": "F", "place": "0.4 Å into the amorphous Al₂O₃ from interface 1, amorphous In₃GaZn₂O₈ under amorphous Al₂O₃", "stack": "amorphous Al₂O₃ on amorphous In₃GaZn₂O₈", "series": ["the passivants of one O vacancy (at O134, a vacancy of O) in a stack of amorphous Al₂O₃ on amorphous In₃GaZn₂O₈, by the passivant", "F at the O vacancy of amorphous Al₂O₃ in a stack of amorphous Al₂O₃ on amorphous In₃GaZn₂O₈, by its depth at interface 1, amorphous In₃GaZn₂O₈ under amorphous Al₂O₃", "F, at the vacancy that O134 leaves in a stack of amorphous Al₂O₃ on amorphous InGa₃Zn₂O₈, and in stacks made from the same glass, by the channel's share of In among In and Ga"], "model": "The clean cell has 270 atoms and is 11.0 × 11.0 Å in the plane. It repeats 15 Å of amorphous In₃GaZn₂O₈ and 12 Å of amorphous Al₂O₃, with no vacuum. The periodic stack has 15 Å of amorphous In₃GaZn₂O₈ and 12 Å of amorphous Al₂O₃, with two abrupt interfaces and no hydrogen. Both glasses were melted and quenched together, with walls to keep their cations from mixing, on the learned potential NEP89, and then annealed on the learned potential PET-MAD, while a restraint kept the layers from polarising along the normal. This one was chosen from 8 that r²SCAN relaxed, by their energies, gaps, built-in fields and odd coordinations. It was quenched as InGaZnO₄, and In then replaced half of the Ga, evenly in depth and on the sites with more neighbours. r²SCAN aged it by keeping whichever of 882 local disturbances lowered it, and relaxed its atoms and its period at a fixed area. The glass rearranged on that replacement, with atoms moving by up to 2.1 Å, so a site may have other neighbours than in the InGaZnO₄ stack. It is one model of many possible local structures.", "method": "Plane-wave PAW DFT in our DFT code, with waves that fade out about a cutoff of 510 eV and end at 561, the one k-point (¼, ¼, ¼) and 0.01 eV of Gaussian smearing. The meta-GGA r²SCAN and the screened hybrid HSE06 each relaxed all the atoms, at a fixed lattice. The learned potential PET-MAD, which knows no charge, relaxed 52 starts of the bare defect and 46 with the passivant, and proposed their forms. Rough neutral single points, and then the relaxed states' orbitals, suggested which charges could be stable with the Fermi level between about -0.1 and 3.9 eV on HSE06's scale below. No charge past ±4 was tried, nor past ±2 in a cell that differs from the clean one only by an O atom or an added H. r²SCAN relaxed the likeliest forms, and any that were built by rule, with the charge +2, +1 or 0 when bare and +1 or 0 with the passivant. In each charge that the bare defect or the passivated one held, it also relaxed any new form among the lowest two that another learned potential found from those forms and 32 or more distortions. For the bare and the passivated defect that search had two rounds, whose starts and forms are counted together, repeats included. The second had more and other distortions, and handed up to twice as many forms to r²SCAN. HSE06 relaxed the lowest of them, and further starts. Each charge's lowest state was then solved again with a free spin and a search for lower electronic states. A charge counts only if it stays at the defect, and its periodic images are removed by this study's own solution of Komsa and Pasquarello's model for layered dielectrics. The single points are only of the charges that HSE06 holds. So small a cell can't show a shallow level. A layer's band edges are calculated apart, in the same functional on a k-mesh, and lined up by the potential at its inner atoms. They are the bulk material's, and lack a thin layer's confinement, though a monolayer's are those of the lone sheet. A crystal's have r²SCAN's shift from spin–orbit coupling, which nothing else has, and a glass's lie in the tails of its bands. No energy has vibrations or temperature.", "known_errors": "Against 10 measured activation energies of H₂'s reaction with dangling bonds and of the H's loss, with zero-point terms, HSE06 was 0.35 eV off on average (16% of their size). That missed our marks, but beat predicting no change between like cases. The others' mean misses were: HISS 0.36 eV (17%), r²SCAN 0.39 eV (18%). At the Si and Ge of a channel, its barriers counted from H₂ in the gas were on average 0.33 eV too low (21%), and its energies to free an H atom 0.48 eV too high (18%). Some of the measured barriers count from H₂ dissolved in the oxide, which could move that first error by 0.1 eV (6%) either way. Those are all in Si, SiGe, SiC or SiO₂, and no other material's, passivant's or step's energy was checked. r²SCAN's anharmonic X–H stretches were on average 2.6% from 12 measured ones, some of them on free surfaces. That failed our check, as it did no better between like cases than predicting no change. Against 10 measured levels of dangling bonds at Si and SiC under SiO₂, HSE06 was 0.58 eV off on average (28% of the gap). That failed our check, as it did no better between like cases than predicting no change. On Si its +1/0 levels were on average 0.31 eV too low (28%), and its 0/−1 levels 0.13 eV too high (12%). On SiC those of a C adatom over a second-layer C, which may not be the measured centre, were 2.01 eV too high (62%). Against 46 measured levels of main-group defects in bulk crystals, placed in the middle of such stacks' channels, HSE06 gave a value for 43, and was 0.13 eV off on average (7% of the gap). That missed our marks, but beat predicting no change between like cases. Against 24 measured levels of transition metals placed likewise, HSE06 was 0.18 eV off on average (13% of the gap). That passed our check. Against 9 measured levels in insulators, which are less surely assigned, HSE06 gave a value for 7, and was 0.54 eV off on average (8% of the insulator's calculated gap), mostly too low. That missed our marks, but beat predicting no change between like cases. Against 36 measured valence offsets at insulators, HSE06 was 0.73 eV off on average (36% of their size), mostly too low. That missed our marks, but beat predicting no change between like cases. HSE06's isotropic hyperfine couplings were a median of 22% from 9 measured ones. That missed our marks, but beat predicting no change between like cases. A 4×4 k-mesh moved r²SCAN's formation energies of seven defects by up to 0.03 eV (about 1%) in a stack on Si that is 12 Å wide, and a Si vacancy's by 0.18 eV (about 5%) in one of 11 Å. The search for forms had one round unless the method says two, and it can miss a lower one, above all in a glass. After one round, a harder search put some charge over 0.1 eV lower in r²SCAN in 18 of 70 random defects, by 0.55 eV on average (19% of those formation energies) and up to 1.3. After two, a third round did so in 8 of 50 others, by 0.47 eV on average (23% of those formation energies) and up to 1.0. A state with fewer than two unpaired electrons had our DFT code's light search for lower electronic states, and its standard one lowered none of 180 such states. In 139 defects, VASP's r²SCAN levels on the same structures differed by 0.02 eV on average (0.8% of the first layer's HSE06 gap). In 73 cases drawn at random, a wider search from another seed found a passivated form over 0.1 eV lower in r²SCAN for 21, by up to 3.44 eV (74% of its binding energy). In 69 cases, VASP's r²SCAN binding energy on the same structures differed by 0.03 eV on average (0.5%).", "notes": ["The lone interstitial: In HSE06's charge −1 it brings the new bonds Al154–F271, Al161–F271 and Al170–O222.", "In HSE06 the valence band of amorphous Al₂O₃ reaches into the gap of amorphous In₃GaZn₂O₈, to 0.15 eV, so a level or a Fermi level under that lies in that band.", "Bare: No vacancy was annealed. An ionic glass can close up around an ionised one, so charge +2 may reach lower forms, which would raise its levels. In two bulk cells of amorphous IGZO, anneals gained 0.5 to 0.9 eV, though much of that may have been the glass's own ageing.", "Bare: The defect may have further levels in its own layer's wider gap, since a charge whose orbital lies in the bands of amorphous In₃GaZn₂O₈ can't be kept on it here.", "Bare: At a level outside the gap of amorphous In₃GaZn₂O₈, one of the two charges would in time give its carrier to those bands. It stays at the defect here, since this thin cell's gap is wider or its own atoms hold it.", "With the passivant: Other charges were tried only in r²SCAN, which gave none that HSE06 took up. This cell can't show a shallow level.", "With the passivant: The defect may have further levels in its own layer's wider gap, since a charge whose orbital lies in the bands of amorphous In₃GaZn₂O₈ can't be kept on it here.", "Bare: In a separate study of the same states, a cell of twice the area moved HSE06's level +2/+1 by -0.23 eV (10% of the gap). So the levels aren't converged to better than that."], "conventions": "Edges, levels and orbitals count from each functional's own valence edge of amorphous In₃GaZn₂O₈, where that layer comes nearest to the bare defect, though a lone interstitial inside that layer counts from the edge at its own place. A built-in field makes that edge vary with depth, which moves any energy that changes the charge. A binding energy is what it takes to remove the passivant, and a reaction energy is negative where passivation gives energy off. An energy at an edge or at mid-gap has the Fermi level there in amorphous In₃GaZn₂O₈, and each defect in its lowest held charge. Atoms keep their numbers in the clean stack, added ones follow those, and z runs across the layers. Each near atom is at its periodic image nearest the defect, so a bond may cross the cell's edge. An IAO charge is an atom's charge in our DFT code's intrinsic atomic orbitals.", "band_edges_eV": {"HSE06": {"amorphous In₃GaZn₂O₈": {"valence": 0.0, "conduction": 2.26}, "amorphous Al₂O₃": {"valence": 0.15, "conduction": 5.59}}, "HISS": {"amorphous In₃GaZn₂O₈": {"valence": 0.0, "conduction": 3.19}, "amorphous Al₂O₃": {"valence": 0.07, "conduction": 6.57}}, "TASK": {"amorphous In₃GaZn₂O₈": {"valence": 0.0, "conduction": 2.07}, "amorphous Al₂O₃": {"valence": 0.04, "conduction": 6.15}}, "r²SCAN": {"amorphous In₃GaZn₂O₈": {"valence": 0.0, "conduction": 1.18}, "amorphous Al₂O₃": {"valence": 0.14, "conduction": 4.51}}}, "binding_energy_eV": {"against a free F atom": {"with both in charge +1": {"HSE06": 7.38, "HISS": 7.57}, "at the valence edge": {"HSE06": 2.34, "HISS": 1.99, "r²SCAN": 3.6}, "at mid-gap": {"HSE06": 3.47, "HISS": 3.58, "r²SCAN": 4.19}, "at the conduction edge": {"HSE06": 4.6, "HISS": 5.17, "r²SCAN": 4.78}}}, "reaction_energy_at_mid-gap_eV": {"exchanging atoms with F₂ molecules": {"HSE06": -2.69, "HISS": -2.93, "r²SCAN": -3.33}}, "effect on the gap of amorphous In₃GaZn₂O₈": {"bare, it has the charge +2 across the gap, as a fixed charge or an ionised donor; with the passivant, it has the charge +1 across the gap, as a fixed charge or an ionised donor": ["HSE06", "HISS", "r²SCAN"]}, "lowest_held_charges_as_the_Fermi_level_rises_through_that_gap": {"bare": {"HSE06": ["+2"], "HISS": ["+2"], "TASK": ["+2"], "r²SCAN": ["+2"]}, "passivated": {"HSE06": ["+1"], "HISS": ["+1"], "r²SCAN": ["+1"]}}, "charge_transition_levels_eV": {"bare": {"+2/0": {"HSE06": 3.93, "HISS": 4.51, "TASK": 3.31, "r²SCAN": 3.06}, "+1/0, which are never the lowest together in HSE06": {"HSE06": 2.82, "HISS": 3.44, "TASK": 2.08}}, "passivated": "No deep level was found."}, "agreement_of_the_functionals": {"spread_of_the_binding_energy_at_mid-gap": "0.72 eV, or 21% of HSE06's binding energy", "all_give_the_reaction_with_the_elements_one_sign": true, "all_give_one_effect_on_the_gap": true}, "bare_at_mid-gap_in_HSE06": [{"charge": "+2", "net_spin_moment_mu_B": 0, "atoms": [{"atom": "Al149", "bonds_angstrom": {"O204": 1.699, "O105": 1.704, "O130": 1.744, "O246": 1.783}, "bond_angles_degrees": [99.4, 103.0, 107.1, 111.5, 113.5, 120.9], "iao_charge": 1.29, "iao_charge_in_the_clean_stack": 1.31}, {"atom": "Al182", "bonds_angstrom": {"O210": 1.758, "O113": 1.819, "O62": 1.842, "O115": 1.908, "O98": 2.135}, "iao_charge": 1.36, "iao_charge_in_the_clean_stack": 1.36}, {"atom": "Al179", "bonds_angstrom": {"O112": 1.733, "O216": 1.786, "O106": 1.79, "O62": 1.791}, "bond_angles_degrees": [92.5, 99.2, 105.7, 115.9, 117.2, 124.3], "iao_charge": 1.29, "iao_charge_in_the_clean_stack": 1.27}, {"atom": "In40", "bonds_angstrom": {"O78": 2.043, "O90": 2.06, "O130": 2.098, "O103": 2.116, "O246": 2.345}, "iao_charge": 1.25, "iao_charge_in_the_clean_stack": 1.28}, {"atom": "O105", "bonds_angstrom": {"Al149": 1.704, "Al169": 1.743, "Al153": 1.956}, "bond_angles_degrees": [94.7, 120.9, 143.8], "iao_charge": -0.92, "iao_charge_in_the_clean_stack": -0.91}, {"atom": "Zn47", "bonds_angstrom": {"O246": 1.947, "O216": 1.973, "O226": 1.999, "O268": 2.119}, "bond_angles_degrees": [76.8, 95.6, 103.7, 111.8, 131.5, 141.3], "iao_charge": 1.55, "iao_charge_in_the_clean_stack": 1.53}, {"atom": "O240", "bonds_angstrom": {"Al164": 1.753, "Al153": 1.823, "Al172": 1.916}, "bond_angles_degrees": [96.2, 125.2, 126.4], "iao_charge": -0.91, "iao_charge_in_the_clean_stack": -0.94}], "distances_across_the_defect_angstrom": {"Al182–Al179": 3.41, "Al149–Al179": 4.9, "Al149–Al182": 5.16}, "new_bonds_angstrom": {"Ga18–O129": 2.12, "Zn47–O268": 2.12, "O98–Al182": 2.14, "O105–Al153": 1.96, "O115–Al182": 1.91, "Al149–O246": 1.78}, "broken_bonds_angstrom": {"In40–O105": 3.56, "Zn47–O240": 3.02}, "largest_move_of_a_host_atom_angstrom": {"within 5 Å": 1.26, "beyond": 0.75}, "included_correction_for_periodic_images_eV": 0.23}], "passivated_in_HSE06": [{"charge": "+1", "net_spin_moment_mu_B": 0, "atoms": [{"atom": "F271", "bonds_angstrom": {"Al182": 1.737}, "iao_charge": -0.54}, {"atom": "In40", "bonds_angstrom": {"O78": 2.049, "O90": 2.064, "O130": 2.089, "O103": 2.114, "O246": 2.328}, "iao_charge": 1.25, "iao_charge_in_the_clean_stack": 1.28}, {"atom": "O105", "bonds_angstrom": {"Al149": 1.704, "Al169": 1.744, "Al153": 1.942}, "bond_angles_degrees": [95.5, 122.6, 140.5], "iao_charge": -0.92, "iao_charge_in_the_clean_stack": -0.91}, {"atom": "Zn47", "bonds_angstrom": {"O246": 1.964, "O216": 1.966, "O226": 1.99, "O268": 2.195}, "bond_angles_degrees": [75.2, 99.0, 103.3, 109.7, 131.1, 142.8], "iao_charge": 1.54, "iao_charge_in_the_clean_stack": 1.53}, {"atom": "O240", "bonds_angstrom": {"Al164": 1.759, "Al153": 1.826, "Al172": 1.924}, "bond_angles_degrees": [96.7, 125.9, 126.0], "iao_charge": -0.92, "iao_charge_in_the_clean_stack": -0.94}, {"atom": "O97", "bonds_angstrom": {"Al165": 1.778, "Al170": 1.826, "In9": 2.173}, "bond_angles_degrees": [104.3, 114.6, 132.3], "iao_charge": -0.88, "iao_charge_in_the_clean_stack": -0.86}, {"atom": "Al187", "bonds_angstrom": {"O99": 1.757, "O92": 1.77, "O251": 1.814, "O249": 1.905}, "bond_angles_degrees": [89.0, 95.2, 106.1, 115.6, 117.2, 123.1], "iao_charge": 1.34, "iao_charge_in_the_clean_stack": 1.33}, {"atom": "Al165", "bonds_angstrom": {"O212": 1.759, "O97": 1.778, "O244": 1.803, "O251": 1.84}, "bond_angles_degrees": [91.0, 100.4, 104.5, 117.1, 120.9, 121.7], "iao_charge": 1.38, "iao_charge_in_the_clean_stack": 1.35}], "new_bonds_angstrom": {"Zn47–O268": 2.19, "O105–Al153": 1.94, "Al149–O246": 1.81, "Al182–F271": 1.74}, "broken_bonds_angstrom": {"In40–O105": 3.54, "Zn47–O240": 2.95, "O97–Al187": 2.48, "Al165–O222": 2.73}, "largest_move_of_a_host_atom_angstrom": {"within 5 Å": 1.19, "beyond": 0.67}, "included_correction_for_periodic_images_eV": 0.04, "near_atoms_angstrom": {"F271": [0.0, 0.0, 0.0], "Al182": [-0.58, 1.26, 1.04], "Al179": [-2.18, -0.4, -0.76], "O62": [-2.26, 0.96, 0.42], "O210": [-0.65, 0.36, 2.54], "O112": [-1.49, -0.09, -2.34], "O113": [0.67, 2.52, 1.02], "O130": [1.53, -0.33, -2.4], "Al171": [0.29, -1.18, 2.61], "O106": [-1.91, -2.14, -0.42], "Al149": [2.62, -0.64, -1.08], "O105": [2.86, 0.67, -0.02], "O82": [2.04, -0.47, 2.27], "Al169": [2.26, 2.28, 0.28], "O229": [0.82, -2.64, 1.74], "O204": [2.54, -2.07, -0.15], "O84": [-0.82, 2.9, -1.37], "Al172": [2.71, -2.11, 1.67], "O216": [-3.97, -0.67, -0.87], "Al153": [3.77, 0.49, 1.69], "O246": [4.17, -0.56, -2.01], "In40": [2.94, 0.68, -3.56], "O240": [4.4, -1.21, 1.5], "Zn47": [5.37, 0.39, -0.79], "O90": [2.14, 2.35, -4.47], "O226": [-5.47, 1.06, 1.08], "O268": [5.04, 2.55, -0.94], "Al164": [-5.05, -1.81, 2.08], "O78": [3.39, -1.02, -4.61], "O103": [4.8, 1.63, -3.92], "O212": [0.27, -0.04, 6.85], "Al165": [-0.77, -0.82, 8.03], "O244": [-2.33, 0.07, 7.91], "O251": [-1.36, -2.55, 7.79], "O97": [-0.18, -1.22, 9.66], "Al187": [-1.12, -3.49, 9.33], "Al170": [1.53, -0.67, 10.0], "O249": [-2.44, -4.73, 8.73], "O99": [0.32, -4.43, 9.66], "O92": [-2.03, -2.95, 10.75], "In9": [-1.14, -1.21, 11.6]}}], "higher_forms_with_the_passivant": {"charge +1": {"r²SCAN": [{"eV_higher": 0.34, "net_spin_moment_mu_B": 0, "new_bonds_angstrom": {"Zn44–O104": 2.21, "O115–Al182": 2.07, "Al149–F271": 1.77, "Al182–F271": 2.03}, "broken_bonds_angstrom": {"Zn44–O264": 2.47}}, {"eV_higher": 0.37, "net_spin_moment_mu_B": 0, "new_bonds_angstrom": {"O115–Al182": 1.92, "Al149–F271": 1.75}}, {"eV_higher": 0.61, "net_spin_moment_mu_B": 0, "new_bonds_angstrom": {"Ga11–O264": 2.24, "Zn44–O104": 2.24, "Al149–O246": 1.87, "Al182–F271": 1.74}, "broken_bonds_angstrom": {"Zn44–O264": 2.41, "Al165–O222": 2.65}}]}}, "charges_tried_and_not_held_with_the_passivant": {"r²SCAN": {"0": "an electron lay in the stack's own empty states, wholly or in part"}}, "run_times": ["r²SCAN relaxation in our DFT code, 35 runs (269 to 271 atoms): 64 to 726 s each on 16 vCPUs (AMD EPYC, Intel Xeon).", "search of the defect's forms with the learned potential PET-MAD, 6 runs (269 to 271 atoms): 178 to 633 s each on 16 vCPUs (AMD EPYC, Intel Xeon).", "r²SCAN single point with a search for lower states in our DFT code, 6 runs (269 to 271 atoms): 124 to 266 s each on 16 vCPUs (AMD EPYC, Intel Xeon).", "r²SCAN rough single points on the proposed forms in our DFT code, 16 runs (269 to 271 atoms): 29 to 188 s each on 16 vCPUs (AMD EPYC).", "relaxations with a learned potential, and not DFT, 8 runs (269 to 271 atoms): 9 to 16 s each on one shared H100.", "HSE06 relaxation in our DFT code, 2 runs (270 atoms): 20 to 32 s each on one H200.", "HSE06 single point with a search for lower states in our DFT code (270 atoms): 598 s on 32 vCPUs (AMD EPYC).", "HSE06 relaxation in our DFT code, 3 runs (269 to 271 atoms): 261 to 464 s each on 16 vCPUs (AMD EPYC).", "HSE06 relaxation in our DFT code (269 atoms): 32 s on one H100.", "HSE06 single point with a search for lower states in our DFT code, 4 runs (269 to 271 atoms): 35 to 48 s each on one H200.", "HSE06 single point with a search for lower states in our DFT code (269 atoms): 44 s on one H100.", "HISS single point with a search for lower states in our DFT code, 4 runs (269 to 270 atoms): 59 to 64 s each on one H200.", "HISS single point with a search for lower states in our DFT code (270 atoms): 909 s on 32 vCPUs (Intel Xeon).", "TASK single point with a search for lower states in our DFT code, 4 runs (269 to 270 atoms): 136 to 293 s each on 16 vCPUs (AMD EPYC)."]}